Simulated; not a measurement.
{"kind": "a ferroelectric domain wall in a random alloy", "material": "Zn₀.₉₁₇Be₀.₀₈₃O", "phase": "wurtzite (P6₃mc), whose non-polar parent has flat hexagonal layers. That phase is assumed, and needn't be the stable one, nor switch in practice", "condition": "on its own relaxed lattice", "wall": "180° wall on (10-10), the zigzag inversion boundary IDB*", "method": "Plane-wave PAW DFT at 0 K, with no applied field and no zero-point energy, in the DFT code, whose builds are named with the runs below. The main method is r²SCAN+rVV10, on whose forces the structures were relaxed. The periodic cell has 216 sites and two walls, and is 25 Å long. It holds one random arrangement (number 1), with the guests spread evenly over the planes, and its lattice is the single domain's, relaxed in the host's shape. The wall's energy is the mean of four walls, from two cells in which the domains have changed places, so that the alloy's local preference for either domain cancels. One wall was then put at four places, 2.8 Å apart, which climbing elastic bands join, with the wall held flat, so that all the rows of atoms in one plane reverse together. A wall that moves row by row meets lower barriers. The learned potential PET-MAD proposed starts and steps. It relaxed 6 shaken copies of each single domain, 11 of each place of the wall and several starting paths for each band, and DFT tried the lowest. A copy of a single domain in which a row had reversed wasn't counted, though in a rich alloy one can be lower. The values in r²SCAN, PBEsol, LDA and HSE06 are single points on the main method's structures, stretched as each one's lattice of the pure host is, which tend to agree better than separate relaxations would. In a rich alloy the pure host's stretch leaves the other methods under stress. The DFT code's energies are on a shifted 2×2×1 k-mesh, at a cutoff of 540 eV (510 in HSE06). Its search for lower electronic states was on for each of those points, which were closed shells, without spin.", "numerical_checks": "One arrangement in a small cell is only a sample. Along one series of AlScN the wall's energy strayed from a smooth trend by up to about 20%. Barriers hold only for the cell that is named, since in AlN eight lone defects' effects on one changed by 100% of their mean size, on average, in a cell of twice the area.", "series": ["The 180° wall on (10-10), the zigzag inversion boundary IDB*, in ZnO alloyed with Be, in arrangement 1, changing the share of its Zn that is replaced", "The 180° wall on (10-10), the zigzag inversion boundary IDB*, in ZnO with about 8% of its Zn replaced, in arrangement 1, changing the guests"], "lab_check": "No measured barrier or binding energy was found, nor any directly measured wall energy, so those are unchecked. The main method met five of six marks on walls' structure and gap, which were set beforehand. At GaN's (10-10) wall one domain's Ga layers lie 7.5 pm along c from the other's N layers, against a measured 8 ± 1 (7% less), and the wall expands by 4.7 pm, against 0 ± 4, which is the miss (1.7% of the planes' spacing; Labat et al., doi:10.1021/acsnano.5b03857). That plane is lower than (11-20), as is seen. The gap there is unchanged within 0.4%, where luminescence suggests a fall of 0.55% (arXiv:1607.04036). That met its mark only barely, so small changes of a gap shouldn't be trusted. In GaN with 31% Sc, the steps between facing columns are 2% larger for the metals, and 15% smaller for N, than those imaged in a film that its authors modelled at that share (arXiv:2312.08645).", "wall_energy_mJ_per_m2": {"r²SCAN+rVV10": 190, "r²SCAN": 171, "PBEsol": 167, "LDA": 194, "HSE06": 146}, "mean_barrier_of_the_three_steps_in_both_directions_mJ_per_m2": {"r²SCAN+rVV10": 253, "r²SCAN": 246, "PBEsol": 250, "LDA": 279, "HSE06": 240}, "agreement": "The methods agree on the sign of the wall's energy, and span 25% of the largest value. The methods agree on the sign of the mean barrier to one step of the wall, and span 14% of the largest value.", "frame": "The wall lies in the xy plane, with the domain A above it and B below, and a step moves it upwards, so that B grows. From the non-polar parent, A's cations are shifted against its anions towards +x, and B's towards −x, and at a 90° wall both towards +z as well. A row is a line of atoms along x.", "steps": [{"band": 1, "cations_in_the_rows_that_reverse": {"Zn": 11, "Be": 1}, "barrier_upwards_and_downwards_eV": {"r²SCAN+rVV10": [1.524, 1.641], "r²SCAN": [1.481, 1.607], "PBEsol": [1.51, 1.619], "LDA": [1.655, 1.76], "HSE06": [1.433, 1.59]}}, {"band": 2, "cations_in_the_rows_that_reverse": {"Zn": 11, "Be": 1}, "barrier_upwards_and_downwards_eV": {"r²SCAN+rVV10": [1.491, 1.498], "r²SCAN": [1.453, 1.459], "PBEsol": [1.476, 1.482], "LDA": [1.615, 1.621], "HSE06": [1.416, 1.419]}}, {"band": 3, "cations_in_the_rows_that_reverse": {"Zn": 11, "Be": 1}, "barrier_upwards_and_downwards_eV": {"r²SCAN+rVV10": [1.611, 1.515], "r²SCAN": [1.582, 1.486], "PBEsol": [1.588, 1.503], "LDA": [1.724, 1.64], "HSE06": [1.572, 1.461]}}], "in_r²SCAN+rVV10": {"lattice_Å": {"a": 3.175, "c": 5.132}, "shift_between_the_domains_as_a_share_of_the_pure_host's": 0.998, "wall's_area_in_the_cell_Å2": 97.8, "pure_host's_wall_energy_mJ_per_m2": 185, "bonds_and_charges": {"about": "An ion's neighbours are the counter-ions within 1.27 times the mean of its three shortest bonds.", "in_a_single_domain": {"Zn": {"ions_by_number_of_neighbours": {"4": 99}, "shortest_mean_longest_bond_Å": [1.932, 1.965, 2.013], "least_and_most_Bader_charge": [1.28, 1.3]}, "O": {"least_and_most_Bader_charge": [-1.5, -1.29]}, "Be": {"ions_by_number_of_neighbours": {"4": 9}, "shortest_mean_longest_bond_Å": [1.667, 1.687, 1.749], "least_and_most_Bader_charge": [1.76, 1.77]}}, "within_2.9_Å_of_the_walls": {"Zn": {"ions_by_number_of_neighbours": {"4": 44}, "shortest_mean_longest_bond_Å": [1.915, 1.962, 2.052], "least_and_most_Bader_charge": [1.28, 1.3]}, "O": {"least_and_most_Bader_charge": [-1.41, -1.29]}, "Be": {"ions_by_number_of_neighbours": {"4": 4}, "shortest_mean_longest_bond_Å": [1.656, 1.68, 1.706], "least_and_most_Bader_charge": [1.76, 1.77]}}}}, "gap_on_the_k-mesh,_which_misses_Γ,_in_a_single_domain_and_with_the_walls_eV": {"r²SCAN+rVV10": [2.21, 2.23], "HSE06": [3.45, 3.47]}, "structure_in_r²SCAN+rVV10": {"about": "The atoms within 2.9 Å of the plane where the domains were joined, in Å.", "cell": [[10.263, 0.0, 0.0], [0.0, 9.526, 0.0], [-0.108, 1.565, 24.854]], "atoms": ["Zn -0.330 6.426 -1.811", "O 2.980 6.394 -1.829", "Zn -0.320 -0.037 -1.815", "O 2.984 0.013 -1.946", "Zn -0.244 3.150 -1.850", "O 2.895 3.143 -1.885", "Zn 4.932 6.407 -1.922", "O 7.953 6.582 -1.704", "Zn 4.934 -0.040 -1.964", "O 7.959 -0.208 -1.711", "Zn 4.866 3.179 -1.847", "O 8.043 3.160 -1.771", "Zn 2.407 8.005 -0.915", "O 0.428 7.951 -0.915", "Zn 2.382 1.533 -0.915", "O 0.357 1.561 -0.922", "Zn 2.310 4.778 -1.008", "O 0.288 4.790 -0.961", "Be 7.363 7.949 -0.931", "O 5.688 7.960 -1.035", "Zn 7.468 1.512 -0.895", "O 5.448 1.552 -0.977", "Zn 7.524 4.836 -0.910", "O 5.497 4.796 -0.998", "Zn 0.457 7.973 1.018", "O 2.490 8.155 1.062", "Zn 0.441 1.552 1.025", "O 2.481 1.372 1.063", "Zn 0.357 4.781 0.990", "O 2.390 4.777 0.957", "Zn 5.479 7.999 0.910", "O 7.516 7.949 0.742", "Zn 5.387 1.544 0.985", "O 7.407 1.547 1.062", "Zn 5.487 4.783 0.962", "O 7.509 4.798 1.056", "Be 2.997 9.514 1.860", "O -0.264 9.522 1.890", "Zn 2.933 3.126 1.846", "O -0.201 3.161 1.880", "Zn 2.971 6.419 1.853", "O -0.222 6.387 1.881", "Zn 8.063 9.442 1.878", "O 4.687 9.494 1.894", "Zn 8.090 3.151 1.902", "O 4.898 3.191 1.877", "Zn 8.075 6.465 1.891", "O 4.948 6.401 1.881"]}, "run_times": ["r²SCAN+rVV10 relaxation of the unit cell, with starts or steps proposed by the learned potential PET-MAD, and its Berry phases (4 atoms): 22 s on 8 vCPUs (AMD EPYC).", "r²SCAN+rVV10 relaxations and elastic bands of a clean wall in the DFT code, with starts or steps proposed by the learned potential PET-MAD (36 atoms): 310 s on 8 vCPUs (AMD EPYC).", "r²SCAN+rVV10 single points, with a search for lower electronic states (36 atoms): 49 s on 8 vCPUs (AMD EPYC).", "r²SCAN+rVV10 relaxations of the alloy's two single domains, in the DFT code, with starts or steps proposed by the learned potential PET-MAD (216 atoms): 325 s on 16 vCPUs (Intel Xeon).", "r²SCAN+rVV10 relaxations of the alloy with the wall at one place, in the DFT code, with starts or steps proposed by the learned potential PET-MAD, 5 runs (216 atoms): 187 to 417 s each on 16 vCPUs (AMD EPYC, AMD EPYC 9755, Intel Xeon).", "r²SCAN+rVV10 elastic bands of one step of the wall, in the DFT code, with starts or steps proposed by the learned potential PET-MAD, 3 runs (216 atoms): 1,509 to 6,089 s each on 16 vCPUs (AMD EPYC, Intel Xeon).", "r²SCAN+rVV10 single points, with a search for lower electronic states (216 atoms): 510 s on 16 vCPUs (AMD EPYC).", "r²SCAN relaxation of the unit cell, with starts or steps proposed by the learned potential PET-MAD, and its Berry phases (4 atoms): 23 s on 8 vCPUs (AMD EPYC).", "r²SCAN single points, with a search for lower electronic states (216 atoms): 475 s on 16 vCPUs (AMD EPYC).", "PBEsol relaxation of the unit cell, with starts or steps proposed by the learned potential PET-MAD, and its Berry phases (4 atoms): 19 s on 8 vCPUs (AMD EPYC).", "PBEsol single points, with a search for lower electronic states (216 atoms): 482 s on 16 vCPUs (Intel Xeon).", "LDA relaxation of the unit cell, with starts or steps proposed by the learned potential PET-MAD, and its Berry phases (4 atoms): 22 s on 8 vCPUs (AMD EPYC).", "LDA single points, with a search for lower electronic states (216 atoms): 1,196 s on 16 vCPUs (Intel Xeon).", "HSE06 relaxation of the unit cell, with starts or steps proposed by the learned potential PET-MAD (4 atoms): 25 s on 8 vCPUs (AMD EPYC).", "HSE06 single points, with a search for lower electronic states (216 atoms): 13,868 s on 32 vCPUs (AMD EPYC 9755)."]}